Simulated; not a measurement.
{"molecule": "CoCl2(py)", "what": "How dichloro(pyridine)cobalt ionises, takes up an electron and breaks into ions, in the gas", "formula": "C5H5Cl2CoN", "ligands": {"py": "pyridine"}, "about": "Each species is calculated as one molecule in vacuum, in its lowest form found. Molecules are chosen to fill series, and some have never been made.", "series": ["The ions of MCl2(py), in the gas", "The ions of CoCl2L (L neutral), in the gas", "Ions by the loss of Cl from MCl2(py), in the gas", "Ions by the loss of Cl from CoCl2L (L neutral), in the gas", "Ions by the loss of py from MCl2(py), in the gas", "Ions by the loss of L from CoCl2L (L neutral), in the gas"], "method": {"program": "PySCF 2.15.1, with density fitting. Our own code converges most of its orbitals, by direct minimisation, moves the atoms, and does some of its sums in a faster order.", "structures": "Relaxed in ωB97X-D3(BJ) and def2-TZVP (def2-SVP on C and H past 12 atoms), with core potentials beyond Kr, and with diffuse s and p functions for an anion. Differences of its forces gave the harmonic vibrations. Hirshfeld's charges and spins rest on spherical, spin-restricted Hartree–Fock atoms in their ground configurations, with fractional fillings.", "search": "A neutral's shapes, conformers and spins were searched with the learned potential OrbMol-v2, and then with DFT. Each ion was relaxed in its likely spins, first in def2-SVP, from the neutral's structure, from forms that the potential proposed and, with up to 8 atoms, from stretched and bent ones. It's the lowest form that any start reached, even if its bonds changed. Other isomers weren't searched for, and may lie lower. A second search for CoCl2(py)⁻ started with a neutral ligand pulled off. For CoCl2(py)⁻ and CoCl(py), a low form with other bonds that the search had passed over was then tried in ωB97M-V. Whatever its spin, such a further form is given only if, with the shared terms, it's over 0.05 eV below the first in ωB97M-V, and below it in another functional too.", "energies": "Differences of single points on those structures, with all electrons and scalar relativity (X2C), in x2c-TZVPPall with diffuse s, p and d functions (on H, x2c-TZVPall with a diffuse s). Each electronic state is the lowest found in ωB97X-D3(BJ), and the other methods start from it. Open shells are unrestricted, and so is a singlet where that was found to lower it. The main method is ωB97M-V, whose VV10 term is added after convergence, and B2GP-PLYP is a double hybrid. Each species has the spin that is lowest in ωB97M-V, unless all three other functionals put another lower. PBE0, and r²SCAN more so, tend to spread a hole or an extra electron too widely, which makes such ions too stable. An anion counts only if it holds its electron, in ωB97M-V and at its own structure, since the energy of one that doesn't depends on the basis.", "shared_terms": "Every method's value includes the same spin–orbit shift, from two-component X2C with Boettger's screening, in a split-valence basis, with 30% exact and 70% non-collinear Slater exchange, whose spin part is scaled where a transition metal's spin would otherwise change. In tests that scaling itself lowered a state by up to 0.14 eV (2% of an ionisation energy), and which states had it isn't recorded. The shift can also miss much of a degenerate level's lowering, which matters most in small radicals of heavy metals. Adiabatic values and thresholds are for 0 K, with the same unscaled zero-point energies. Vertical ones have none. An affinity is positive where the anion lies below the neutral.", "neutrals_whose_search_was_refined_in_PBE0-D3(BJ)_in_dft": ["CoCl2(py)", "CoCl2", "pyridine"]}, "checks_against_measurements": ["On 24 measured vertical ionisation energies of transition metals' compounds (d⁰ and d¹⁰ halides and oxides, metallocenes and two carbonyls), ωB97M-V is off by a mean of 0.22 eV (2.3%), which passes the limit of 5% that was set beforehand, as do its trends. It had no case like this one, so this counts as unchecked.", "On 23 measured adiabatic ionisation energies of transition metals' compounds (small oxides, carbonyls, Cp compounds and three monofluorides), ωB97M-V is off by a mean of 0.22 eV (2.9%), which passes the limit of 5% that was set beforehand, as do its trends. It had no case like this one, so this counts as unchecked.", "On 36 measured adiabatic electron affinities of transition metals' compounds (mostly oxides and carbonyls, with only two halides), ωB97M-V is off by a mean of 0.20 eV (9.8%), which passes the limit of 12% that was set beforehand, as do its trends. It had no case like this one, so this counts as unchecked.", "On 14 measured vertical detachment energies (two thirds of them of metal halides' closed-shell anions), ωB97M-V is off by a mean of 0.13 eV (2.7%), but that is too few to judge. It gave no value for 1 more. Its mean signed error is -2.0%, and its largest is 0.22 eV. Its differences between related molecules are 17% off, and 5 of the 5 that are clearly not zero have the right sign. The other methods' mean errors are PBE0-D3(BJ) 11.1% on 14, r²SCAN-D4 15.0% on 14, B2GP-PLYP-D3(BJ) 5.4% on 14, CCSD(T) 1.2% on 14.", "On 16 measured thresholds of dissociative ionisation (of halomethanes, three hydrides and three carbonyls), ωB97M-V is off by a mean of 0.25 eV (2.1%), which passes the limit of 3% that was set beforehand, as do its trends. It had no case like this one, so this counts as unchecked.", "Vertical affinities and the other thresholds have no check of their own."], "check_of_the_search": "120 of these molecules, of up to 25 atoms, were drawn at random and calculated again from other starts, with twice the search. Of 63 main-group ones, 59 kept their ionisation energies and adiabatic affinity within 0.05 eV (about 0.5% of an ionisation energy), and in 1 a value changed by over 0.2 eV or only one search found the ion. Of 57 with a transition metal, 54 kept their ionisation energies and adiabatic affinity within 0.05 eV (about 0.5% of an ionisation energy), and in none a value changed by over 0.2 eV or only one search found the ion.", "check_in_a_second_code": "Psi4 1.11 repeated ωB97M-V's single points for 56 small molecules drawn at random, from its own first guess and with no search for the electronic state. Of 99 adiabatic ionisation energies and affinities, 88 agree within 0.02 eV (about 0.2% of an ionisation energy, or 1% of an affinity), and 9 differ by over 0.1 eV. In 8 of those Psi4's total energies are the higher, as they would be if it stopped in a higher state. The median difference is 0.3 meV. ", "doubts": ["Some of these results are doubtful; see the notes after them."], "ionisation": {"vertical_ionisation_energy": {"eV": {"ωB97M-V": 9.31, "PBE0-D3(BJ)": 8.96, "r²SCAN-D4": 8.43, "B2GP-PLYP-D3(BJ)": 9.26}, "agreement": "They agree on its sign, and span 0.88 eV (9% of ωB97M-V's).", "of_which_eV": {"spin–orbit": 0.0}}, "adiabatic_ionisation_energy": {"eV": {"ωB97M-V": 8.91, "PBE0-D3(BJ)": 8.58, "r²SCAN-D4": 8.07, "B2GP-PLYP-D3(BJ)": 8.81}, "agreement": "They agree on its sign, and span 0.84 eV (9% of ωB97M-V's).", "of_which_eV": {"zero-point": 0.01, "spin–orbit": 0.0}}, "the_ion's_relaxation_from_the_neutral's_structure_in_ωB97M-V_eV": -0.41, "the_orbital_that_is_emptied_in_ωB97M-V": {"percent_on": {"Co 3d": 92, "Cl 3p": 6}, "rms_radius_Å": 1.0, "without_that_electron_it_is_a": "quintet"}}, "attachment": {"vertical_electron_affinity": {"eV": {"ωB97M-V": 1.3, "PBE0-D3(BJ)": 1.34, "r²SCAN-D4": 1.72, "B2GP-PLYP-D3(BJ)": 1.61}, "agreement": "They agree on its sign, and span 0.42 eV (32% of ωB97M-V's).", "of_which_eV": {"spin–orbit": 0.0}}, "adiabatic_electron_affinity": {"the_ion_is": "loosely held pieces", "eV": {"ωB97M-V": 1.59, "PBE0-D3(BJ)": 1.46, "r²SCAN-D4": 1.57, "B2GP-PLYP-D3(BJ)": 1.73}, "agreement": "They agree on its sign, and span 0.27 eV (17% of ωB97M-V's).", "of_which_eV": {"zero-point": 0.06, "spin–orbit": 0.0}}, "anion's_vertical_detachment_energy": {"the_ion_is": "loosely held pieces", "eV": {"ωB97M-V": 3.11, "PBE0-D3(BJ)": 2.95, "r²SCAN-D4": 3.05, "B2GP-PLYP-D3(BJ)": 3.26}, "agreement": "They agree on its sign, and span 0.31 eV (10% of ωB97M-V's).", "of_which_eV": {"spin–orbit": 0.0}}, "the_ion's_relaxation_from_the_neutral's_structure_in_ωB97M-V_eV": -0.23, "the_extra_electron's_orbital_in_the_relaxed_anion_in_ωB97M-V": {"percent_on": {"Co 3d": 68, "Co 4s": 29}, "rms_radius_Å": 1.2, "without_that_electron_it_is_a": "quartet"}, "notes": ["CoCl2(py)⁻ has 1 stretched or broken Co–N bond (6.15 Å). Without the long bond, its pieces are CoCl2 (Hirshfeld charge -0.88) and C5H5N (Hirshfeld charge -0.12).", "A spectrum is unlikely to show the adiabatic value, since that form is so unlike the neutral, and a barrier may lie between them."]}, "breaking": {"a_threshold_is": "The least energy that an electron has to bring, for two parts at rest in their lowest forms. An ion can appear later than that, since no barrier or rate of breaking is calculated, and attachment happens only at the molecule's resonances, which aren't calculated either. A negative threshold means that the step gives out energy. To break a bond into neutrals or an ion pair, an electron usually has to excite the molecule first, which can take several eV more than the energy given. Only the breaks that are listed were calculated, and another, such as one within a ligand or the loss of H2 or HX, may need less.", "breaks": [{"parts": [{"species": "CoCl(py)", "name": "chloro(pyridine)cobalt", "spins": {"CoCl(py)": "triplet", "CoCl(py)⁺": "quartet", "CoCl(py)⁻": "doublet"}, "in_ωB97M-V_eV": {"adiabatic ionisation energy": 6.9, "adiabatic electron affinity": 0.97}}, {"species": "Cl", "name": "chlorine atom", "spins": {"Cl": "doublet", "Cl⁺": "triplet", "Cl⁻": "singlet"}, "in_ωB97M-V_eV": {"adiabatic ionisation energy": 12.99, "adiabatic electron affinity": 3.59}}], "thresholds": [{"bond dissociation energy at 0 K": "CoCl2(py) → CoCl(py) + Cl", "eV": {"ωB97M-V": 3.77, "PBE0-D3(BJ)": 3.83, "r²SCAN-D4": 3.7, "B2GP-PLYP-D3(BJ)": 3.54}, "agreement": "They agree on its sign, and span 0.29 eV (8% of ωB97M-V's).", "of_which_eV": {"zero-point": -0.05, "spin–orbit": -0.04}}, {"dissociative ionisation": "e⁻ + CoCl2(py) → CoCl(py)⁺ + Cl + 2 e⁻", "eV": {"ωB97M-V": 10.67, "PBE0-D3(BJ)": 10.57, "r²SCAN-D4": 10.73, "B2GP-PLYP-D3(BJ)": 10.55}, "agreement": "They agree on its sign, and span 0.18 eV (2% of ωB97M-V's).", "of_which_eV": {"zero-point": -0.03, "spin–orbit": -0.05}, "dissociation_energy_of_CoCl2(py)⁺_into_these_in_ωB97M-V_eV": 1.76}, {"dissociative ionisation": "e⁻ + CoCl2(py) → CoCl(py) + Cl⁺ + 2 e⁻", "eV": {"ωB97M-V": 16.76, "PBE0-D3(BJ)": 16.81, "r²SCAN-D4": 16.73, "B2GP-PLYP-D3(BJ)": 16.42}, "agreement": "They agree on its sign, and span 0.39 eV (2% of ωB97M-V's).", "of_which_eV": {"zero-point": -0.05, "spin–orbit": -0.02}, "dissociation_energy_of_CoCl2(py)⁺_into_these_in_ωB97M-V_eV": 7.85}, {"dissociative attachment": "e⁻ + CoCl2(py) → CoCl(py)⁻ + Cl", "eV": {"ωB97M-V": 2.8, "PBE0-D3(BJ)": 2.78, "r²SCAN-D4": 2.57, "B2GP-PLYP-D3(BJ)": 2.76}, "agreement": "They agree on its sign, and span 0.23 eV (8% of ωB97M-V's).", "of_which_eV": {"zero-point": -0.16, "spin–orbit": -0.04}, "dissociation_energy_of_CoCl2(py)⁻_into_these_in_ωB97M-V_eV": 4.39}, {"dissociative attachment": "e⁻ + CoCl2(py) → CoCl(py) + Cl⁻", "eV": {"ωB97M-V": 0.19, "PBE0-D3(BJ)": 0.31, "r²SCAN-D4": 0.13, "B2GP-PLYP-D3(BJ)": 0.03}, "agreement": "They leave its sign open, as one is within 0.05 eV of zero, and span 0.28 eV (147% of ωB97M-V's).", "of_which_eV": {"zero-point": -0.05, "spin–orbit": 0.0}, "dissociation_energy_of_CoCl2(py)⁻_into_these_in_ωB97M-V_eV": 1.77}, {"ion pair": "e⁻ + CoCl2(py) → CoCl(py)⁺ + Cl⁻ + e⁻", "eV": {"ωB97M-V": 7.08, "PBE0-D3(BJ)": 7.05, "r²SCAN-D4": 7.15, "B2GP-PLYP-D3(BJ)": 7.04}, "agreement": "They agree on its sign, and span 0.11 eV (2% of ωB97M-V's).", "of_which_eV": {"zero-point": -0.03, "spin–orbit": -0.01}}]}, {"parts": [{"species": "CoCl2", "name": "cobalt dichloride", "spins": {"CoCl2": "quartet", "CoCl2⁺": "quintet", "CoCl2⁻": "triplet"}, "in_ωB97M-V_eV": {"adiabatic ionisation energy": 10.82, "adiabatic electron affinity": 2.53}}, {"species": "pyridine", "name": "pyridine", "spins": {"pyridine": "singlet", "pyridine⁺": "doublet"}, "in_ωB97M-V_eV": {"adiabatic ionisation energy": 9.12}, "notes": ["No form of pyridine⁻ was found that holds its electron and lies less than 1 eV above pyridine, in ωB97X-D3(BJ) and without zero-point energy."]}], "thresholds": [{"bond dissociation energy at 0 K": "CoCl2(py) → CoCl2 + pyridine", "eV": {"ωB97M-V": 1.29, "PBE0-D3(BJ)": 1.34, "r²SCAN-D4": 1.33, "B2GP-PLYP-D3(BJ)": 1.38}, "agreement": "They agree on its sign, and span 0.09 eV (7% of ωB97M-V's).", "of_which_eV": {"zero-point": -0.06, "spin–orbit": 0.0}}, {"dissociative ionisation": "e⁻ + CoCl2(py) → CoCl2⁺ + pyridine + 2 e⁻", "eV": {"ωB97M-V": 12.12, "PBE0-D3(BJ)": 11.73, "r²SCAN-D4": 11.29, "B2GP-PLYP-D3(BJ)": 12.0}, "agreement": "They agree on its sign, and span 0.83 eV (7% of ωB97M-V's).", "of_which_eV": {"zero-point": -0.06, "spin–orbit": 0.01}, "dissociation_energy_of_CoCl2(py)⁺_into_these_in_ωB97M-V_eV": 3.21}, {"dissociative ionisation": "e⁻ + CoCl2(py) → CoCl2 + pyridine⁺ + 2 e⁻", "eV": {"ωB97M-V": 10.41, "PBE0-D3(BJ)": 10.28, "r²SCAN-D4": 10.14, "B2GP-PLYP-D3(BJ)": 10.51}, "agreement": "They agree on its sign, and span 0.37 eV (4% of ωB97M-V's).", "of_which_eV": {"zero-point": -0.12, "spin–orbit": 0.0}, "dissociation_energy_of_CoCl2(py)⁺_into_these_in_ωB97M-V_eV": 1.51}, {"dissociative attachment": "e⁻ + CoCl2(py) → CoCl2⁻ + pyridine", "eV": {"ωB97M-V": -1.24, "PBE0-D3(BJ)": -1.09, "r²SCAN-D4": -1.19, "B2GP-PLYP-D3(BJ)": -1.32}, "agreement": "They agree on its sign, and span 0.23 eV (19% of ωB97M-V's).", "of_which_eV": {"zero-point": -0.07, "spin–orbit": 0.0}, "dissociation_energy_of_CoCl2(py)⁻_into_these_in_ωB97M-V_eV": 0.35}, {"ion pair": "e⁻ + CoCl2(py) → CoCl2⁻ + pyridine⁺ + e⁻", "eV": {"ωB97M-V": 7.88, "PBE0-D3(BJ)": 7.86, "r²SCAN-D4": 7.62, "B2GP-PLYP-D3(BJ)": 7.81}, "agreement": "They agree on its sign, and span 0.26 eV (3% of ωB97M-V's).", "of_which_eV": {"zero-point": -0.13, "spin–orbit": 0.0}}]}], "notes": ["In ωB97M-V the lowest dissociative ionisation here is e⁻ + CoCl2(py) → CoCl2 + pyridine⁺ + 2 e⁻, at 10.41 eV. It's the lowest in the other methods too.", "In ωB97M-V the lowest dissociative attachment here is e⁻ + CoCl2(py) → CoCl2⁻ + pyridine, at -1.24 eV. It's the lowest in the other methods too."]}, "structures": [{"species": "CoCl2(py)", "spin": "quartet", "⟨S²⟩_in_ωB97M-V": 3.76, "spins_relaxed": ["doublet", "quartet"], "in_ωB97X-D3(BJ)": {"parts": [{"part": "Co", "count": 1, "Hirshfeld_charge_e": 0.36, "Hirshfeld_spin": 2.7}, {"part": "Cl", "count": 2, "distances_Å": {"Co–Cl": 2.166}, "Hirshfeld_charge_e": -0.31, "Hirshfeld_spin": 0.12}, {"part": "py", "count": 1, "distances_Å": {"Co–N": 2.062}, "Hirshfeld_charge_e": 0.27, "Hirshfeld_spin": 0.07}], "angles_degrees": {"Cl–Co–Cl": [148], "Cl–Co–N": [105, 106]}, "zero_point_energy_eV": 2.566, "atoms_Å": "Co 0.000 0.000 0.000; Cl 2.161 -0.118 0.084; Cl -1.769 1.136 -0.542; C -2.028 -1.974 0.911; C -2.544 -3.146 1.452; C -1.659 -4.126 1.901; C -0.287 -3.897 1.793; C 0.150 -2.697 1.243; N -0.707 -1.759 0.812; H -2.668 -1.170 0.541; H -3.625 -3.281 1.517; H -2.034 -5.058 2.330; H 0.443 -4.635 2.130; H 1.210 -2.457 1.132"}}, {"species": "CoCl2(py)⁺", "spin": "quintet", "⟨S²⟩_in_ωB97M-V": 6.02, "spins_relaxed": ["singlet", "triplet", "quintet"], "electronic_energies_of_other_low_spins_over_this_one_eV": {"triplet": {"ωB97M-V": 0.54, "PBE0-D3(BJ)": 0.66, "r²SCAN-D4": 1.09, "B2GP-PLYP-D3(BJ)": 0.63, "note": "This is a mixture of spins (⟨S²⟩ is 2.84 in ωB97M-V), so the pure triplet's gap may differ much."}}, "starts_relaxed": {"by the learned potential": 66, "by DFT": 7}, "in_ωB97X-D3(BJ)": {"parts": [{"part": "Co", "count": 1, "Hirshfeld_charge_e": 0.52, "Hirshfeld_spin": 2.94}, {"part": "Cl", "count": 2, "distances_Å": {"Co–Cl": 2.05}, "Hirshfeld_charge_e": -0.01, "Hirshfeld_spin": 0.45}, {"part": "py", "count": 1, "distances_Å": {"Co–N": 1.967}, "Hirshfeld_charge_e": 0.51, "Hirshfeld_spin": 0.16}], "angles_degrees": {"Cl–Co–Cl": [124], "Cl–Co–N": [118]}, "zero_point_energy_eV": 2.575, "atoms_Å": "Co 0.000 0.000 0.000; Cl 2.032 0.251 -0.113; Cl -1.373 1.368 -0.669; C -2.007 -1.890 0.868; C -2.516 -3.061 1.406; C -1.625 -4.040 1.853; C -0.250 -3.815 1.747; C 0.192 -2.622 1.201; N -0.676 -1.679 0.770; H -2.659 -1.094 0.502; H -3.597 -3.199 1.471; H -2.001 -4.973 2.281; H 0.477 -4.556 2.085; H 1.255 -2.396 1.096"}}, {"species": "CoCl2(py)⁻", "spin": "triplet", "⟨S²⟩_in_ωB97M-V": 2.03, "spins_relaxed": ["singlet", "triplet", "quintet"], "starts_relaxed": {"by the learned potential": 48, "by DFT": 10}, "in_ωB97X-D3(BJ)": {"parts": [{"part": "Co", "count": 1, "Hirshfeld_charge_e": -0.05, "Hirshfeld_spin": 1.93}, {"part": "Cl", "count": 2, "distances_Å": {"Co–Cl": 2.176}, "Hirshfeld_charge_e": -0.42, "Hirshfeld_spin": 0.04}, {"part": "py", "count": 1, "distances_Å": {"Co–N": 6.148}, "Hirshfeld_charge_e": -0.12, "Hirshfeld_spin": -0.01}], "angles_degrees": {"Cl–Co–Cl": [176], "Cl–Co–N": [82, 94]}, "zero_point_energy_eV": 2.509, "atoms_Å": "Co 0.000 0.000 0.000; Cl 1.731 -1.298 -0.234; Cl -1.815 1.166 0.296; C -3.575 -4.429 2.117; C -3.543 -3.068 1.808; C -2.360 -2.522 1.305; C -1.263 -3.369 1.135; C -1.405 -4.715 1.477; N -2.532 -5.248 1.959; H -4.491 -4.886 2.513; H -4.429 -2.446 1.959; H -2.288 -1.460 1.048; H -0.315 -2.984 0.744; H -0.560 -5.404 1.356"}}], "notes_on_the_results": {"doubts": ["In r²SCAN-D4 the first search's form of CoCl2(py)⁻ is lower than the one given, by up to 0.14 eV.", "In the reference determinant of B2GP-PLYP-D3(BJ), CoCl(py) is a mixture of spins (⟨S²⟩ is 2.16, against 2.00 for a pure triplet), which makes B2GP-PLYP-D3(BJ) less sure.", "The quartet of CoCl(py)⁻ lies too close to its doublet to be sure of its spin.", "In ωB97M-V, CoCl(py)⁻ is a mixture of spins (⟨S²⟩ is 1.73, against 0.75 for a pure doublet), and no energy is corrected for that.", "In the reference determinant of B2GP-PLYP-D3(BJ), CoCl2⁻ is a mixture of spins (⟨S²⟩ is 2.17, against 2.00 for a pure triplet), which makes B2GP-PLYP-D3(BJ) less sure.", "In ωB97M-V, CoCl2(py)⁺ at the neutral's structure slid away from the electronic state that it started in.", "In r²SCAN-D4, CoCl2(py) at the anion's structure slid away from the electronic state that it started in.", "In r²SCAN-D4 the vertical affinity is above the adiabatic one, by up to 0.21 eV in electronic energy, which a method's own lowest structures and states couldn't give. These are single points on ωB97X-D3(BJ)'s, so at least one of the two values is poor there."]}, "run_times": ["ωB97X-D3(BJ) relaxations of a neutral species, with its vibrations, and its single points in four functionals and with spin–orbit coupling, and its ions at that structure, its Hartree–Fock orbitals and its dipole in small fields, in PySCF, 2 runs (13 to 14 atoms): 2,844 to 3,024 s each on 8 vCPUs (AMD EPYC).", "search over the ions' shapes, conformers and spins, with the learned potential OrbMol-v2, 4 runs (3 to 14 atoms): 22 to 104 s each on 4 vCPUs (AMD EPYC).", "ωB97X-D3(BJ) relaxations of a cation, with its vibrations, and its single points in four functionals and with spin–orbit coupling, in PySCF, 2 runs (13 to 14 atoms): 960 to 3,514 s each on 8 vCPUs (AMD EPYC).", "ωB97X-D3(BJ) relaxations of an anion, with its vibrations, and its single points in four functionals and with spin–orbit coupling, in PySCF, 2 runs (13 to 14 atoms): 1,794 to 4,003 s each on 8 vCPUs (AMD EPYC, Intel Xeon).", "ωB97X-D3(BJ) relaxations of an anion, with its vibrations, and its single points in four functionals and with spin–orbit coupling, in PySCF (14 atoms): 1,968 s on 16 vCPUs (AMD EPYC).", "ωB97X-D3(BJ) relaxations of an anion, with a single point in ωB97M-V, in PySCF (14 atoms): 162 s on 8 vCPUs (AMD EPYC).", "search over shapes, conformers and spins, with the learned potential OrbMol-v2 (13 atoms): 55 s on 4 vCPUs (AMD EPYC).", "ωB97X-D3(BJ) relaxations of a neutral species, with a single point in ωB97M-V, in PySCF (13 atoms): 153 s on 4 vCPUs (AMD EPYC).", "ωB97X-D3(BJ) relaxations of a neutral species, with its vibrations, and its single points in four functionals and with spin–orbit coupling, and its ions at that structure, its Hartree–Fock orbitals and its dipole in small fields, in PySCF, 3 runs (1 to 11 atoms): 20 to 590 s each on 4 vCPUs (AMD EPYC).", "ωB97X-D3(BJ) relaxations of a cation, with its vibrations, and its single points in four functionals and with spin–orbit coupling, in PySCF, 3 runs (1 to 11 atoms): 14 to 1,861 s each on 4 vCPUs (AMD EPYC, Intel Xeon).", "ωB97X-D3(BJ) relaxations of an anion, with its vibrations, and its single points in four functionals and with spin–orbit coupling, in PySCF, 2 runs (1 to 3 atoms): 13 to 379 s each on 4 vCPUs (AMD EPYC).", "ωB97X-D3(BJ) relaxations of an anion, in PySCF (11 atoms): 216 s on 4 vCPUs (AMD EPYC)."]}